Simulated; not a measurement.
{"formula": "Mn2VS4", "space_group": "P-1", "property": "lattice thermal conductivity", "of": {"temperature_K": 600}, "method": {"name": "the phonons' Boltzmann equation with three-phonon, four-phonon and isotope scattering but none by electrons or spins, and wave-like tunnelling between branches, on forces from r²SCAN", "program": "The DFT code, phono3py 4.13 and FourPhonon 1.3, with our own scripts for the force constants", "known_error": "In our test on six metals, against the lattice's part in published calculations that have the electrons' scattering, three came within 15% and three were about 2 to 4 times too high, and four carbides and nitrides that we checked for their high values were 4 to 9 times too high."}, "notes": ["The crystal is taken as perfectly ordered, and any mixing of its elements on one kind of site, as in a solid solution, would usually lower the conductivity, and greatly if their masses differ widely.", "The conductivity is a mean over directions, for the perfect lattice as it is at 0 K, whether or not that survives to this temperature.", "The force constants were fitted to the forces in 100 randomly displaced supercells, without the long-range forces of Born charges, which need a gap.", "The forces are those of the antiferromagnetic state that was calculated, at 0 K. Heat that the spins carry is left out, and so is their scattering of phonons. That scattering would lower the lattice's part, above all where the spins are disordered.", "In r²SCAN the crystal has no gap, or one of under 0.1 eV. Heat that electrons carry, which is most of a good metal's, is left out, and so is their scattering of phonons. In our test, InAs, InSb and black phosphorus, whose calculated gaps are under 0.1 eV, came within 13% of their measured conductivities. Cu, TiC and θ-TaN came within 15% of the lattice's part in published calculations that have that scattering, but W was 4 times as high. Al was about 2 to 3.5 times as high as published even without it. TiN, HfN, TaC and NbC, which were checked for their high values, were 4 to 9 times as high as published lattice parts.", "The strongest bonds set the cubic forces' share, which says little of a loosely held atom.", "The carriers' medians are weighted by the heat that each mode carries, and that of the free path needn't be the product of the other two. These medians follow whichever modes still carry the heat, so more scattering can raise them.", "Branches are counted from the lowest at each wavevector.", "The phonons' mesh has 1,683 wavevectors, and a listed mode's share of the heat is that of all its equivalent wavevectors together. The modes nearest Γ also stand for the longer waves that the mesh misses, so their shares, and those of the lowest frequencies, depend on the mesh. The four-phonon rates are sampled at random, so the lifetime and share of a mode that is scattered mostly that way can be far off.", "Tunnelling between branches is in the conductivity, and is left out of the shares of the heat and of the medians.", "An element's sites are numbered in the order in which the structure lists them.", "The heat capacity and the diffusivity too are the vibrations' alone.", "The supercells' electrons are smeared by 0.2 eV, which weakens any anomaly that comes from the Fermi surface.", "Wavevectors q are in the reciprocal axes of the conventional cell.", "The remaining notes are on the crystal's structure and ground state.", "r²SCAN can give a metal moments that are too large, or that the real one lacks, and can choose the wrong order."], "caution": "The crystal's structure or ground state is in some doubt; see the notes after the results.", "structure": {"cell": {"a": 3.601, "b": 6.065, "c": 6.435, "alpha": 63.72, "beta": 76.23, "gamma": 85.31}, "sites": [["Mn", "2i", 0.309, 0.2874, 0.4661], ["V", "1a", 0, 0, 0], ["S", "2i", 0.1071, 0.4435, 0.7527], ["S", "2i", 0.3919, 0.0386, 0.2544]], "relaxed_in": "r²SCAN", "starting_structure": "a calculated one from the Open Quantum Materials Database"}, "values": {"conductivity_W_per_m_K": 3.3, "conductivity_by_axis_W_per_m_K": {"a": 3.1, "b": 3.3, "c": 3.5}, "principal_conductivities_W_per_m_K": [2.4, 3.3, 4.3], "isotopically_pure_conductivity_W_per_m_K": 3.3, "conductivity_in_100_nm_grains_W_per_m_K": 2.5, "conductivity_by_axis_within_one_100_nm_grain_W_per_m_K": {"a": 2.3, "b": 2.4, "c": 2.5}, "frequency_below_which_heat_is_carried_in_100_nm_grains_cm-1": {"50%": 72, "90%": 165}, "percent_of_heat_by_the_lowest_three_branches_in_100_nm_grains": 74, "lattice_thermal_diffusivity_mm2_per_s": 1.4, "isochoric_heat_capacity_MJ_per_m3_K": 2.31, "heat_carriers": {"median_free_path_nm": 24, "median_speed_km_per_s": 3.0, "median_lifetime_ps": 7.1, "percent_of_heat_capacity_that_carries_half_the_heat": 0.73}, "frequency_below_which_heat_is_carried_cm-1": {"50%": 60, "90%": 148}, "percent_of_heat_by_frequency_cm-1": {"0 to 20": 5, "20 to 40": 26, "40 to 60": 19, "60 to 80": 18, "80 to 100": 11, "100 to 120": 6, "120 to 140": 4, "140 to 160": 4, "160 to 180": 2, "180 to 200": 1, "over 200": 5}, "percent_of_heat_by_branch": {"1": 21, "2": 32, "3": 29, "4": 3, "5": 3, "6": 3, "7 to 21": 10}, "modes_that_carry_the_most_heat": [{"branch": 3, "at": "q = (1/17, 0, 0)", "equivalent_wavevectors": 2, "frequency_cm-1": 28, "speed_km_per_s": 5.4, "lifetime_ps": 47, "percent_of_heat": 3.2}, {"branch": 3, "at": "q = (0, 0, 1/9)", "equivalent_wavevectors": 2, "frequency_cm-1": 37, "speed_km_per_s": 5.7, "lifetime_ps": 32, "percent_of_heat": 2.5}, {"branch": 3, "at": "q = (0, 1/11, 0)", "equivalent_wavevectors": 2, "frequency_cm-1": 33, "speed_km_per_s": 6.1, "lifetime_ps": 28, "percent_of_heat": 2.3}, {"branch": 3, "at": "q = (1/17, −1/11, 0)", "equivalent_wavevectors": 2, "frequency_cm-1": 48, "speed_km_per_s": 6.2, "lifetime_ps": 19, "percent_of_heat": 1.5}, {"branch": 2, "at": "q = (0, 1/11, 1/9)", "equivalent_wavevectors": 2, "frequency_cm-1": 21, "speed_km_per_s": 3.3, "lifetime_ps": 53, "percent_of_heat": 1.4}, {"branch": 1, "at": "q = (1/17, 0, 1/9)", "equivalent_wavevectors": 2, "frequency_cm-1": 22, "speed_km_per_s": 3.0, "lifetime_ps": 63, "percent_of_heat": 1.3}, {"branch": 2, "at": "q = (1/17, 0, 0)", "equivalent_wavevectors": 2, "frequency_cm-1": 18, "speed_km_per_s": 3.3, "lifetime_ps": 49, "percent_of_heat": 1.3}, {"branch": 3, "at": "q = (0, 1/11, 1/9)", "equivalent_wavevectors": 2, "frequency_cm-1": 40, "speed_km_per_s": 6.0, "lifetime_ps": 14, "percent_of_heat": 1.3}], "heat_capacity_weighted_anharmonic_linewidth_percent_of_frequency": 3.7, "cubic_forces_at_classical_thermal_displacements_percent_of_harmonic": 27, "four_phonon_percent_of_heat_carrying_phonons_scattering": 15, "tunnelling_percent_of_conductivity": 8}, "ground_state": {"method": "r²SCAN", "program": "dft", "energy_above_hull_meV_per_atom": 42, "magnetic_order": "antiferromagnetic"}, "notes_on_the_results": {"notes": ["The direction of the lowest principal value lies 34° from the normal to b and c.", "The conductivity would be 19% higher without four-phonon scattering, and unchanged in the relaxation-time approximation.", "Our own correction for the longest sound waves, which phono3py's mesh samples poorly, gives 12% of the conductivity.", "The grains' walls are taken to scatter every phonon. The conductivity in grains includes 0.25 W/(m K) of tunnelling, which was calculated again with the walls' scattering added to the modes' widths. The values by axis within one grain include tunnelling.", "Tunnelling isn't calculated again for the mean values without four-phonon scattering and with one isotope of each element, but is held at 0.25 W/(m K).", "By the fitted force constants, the lowest optical mode at Γ is 101 cm⁻¹, moving the atoms mostly along a, with 39% of its kinetic energy on Mn, 34% on S (31% on S2) and 27% on V; and the lowest mode of the waves that double the cell, at q = (0, 1/2, 1/2), is 60 cm⁻¹, with 57% of its kinetic energy on Mn, 30% on S (24% on S1) and 12% on V. A mode can be low because its atoms are heavy, so these shares needn't show which atom is held most loosely.", "A separate calculation of its harmonic spectrum, by frozen waves, found no imaginary mode at its own wavevectors.", "The remaining notes are on the crystal's structure and ground state.", "The crystal's relaxation began in space group C2/m with 7 atoms in the primitive cell, and didn't keep that symmetry.", "Against the structure on which the magnetic orders were first compared, the lowest one's relaxation strains the crystal by up to 6.4% and shifts atoms by up to 0.15 Å.", "The ground state's bands, in r²SCAN, touch or overlap only slightly, and that functional can close a real gap."]}, "run_times": {"this_property": ["Drawing of randomly displaced supercells: 1 s on 4 vCPUs (Intel Xeon).", "r²SCAN single point, 104 runs (spin-polarised): from 31 s (42 atoms, 24 k-points) to 3.6 min (70 atoms, 50 k-points) on 16 vCPUs, summing to 2.1 h.", "phono3py and FourPhonon, phonon Boltzmann transport with three-phonon scattering and randomly sampled four-phonon processes, after a fit of force constants to given forces (7 atoms, 1,683 three-phonon q-points): 6.8 min on 16 vCPUs (Intel Xeon).", "Together these used 36 vCPU-hours."]}}